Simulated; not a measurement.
{"formula": "C20H16Br2CuN8O8", "space_group": "P-1", "property": "refractive index and optical absorption", "method": {"name": "r²SCAN+rVV10 by independent particles, moved to HSE06's gap, without excitons, local fields, phonons or spin–orbit coupling", "program": "dft", "known_error": "We have no test on magnets, and in our tests on 54 other crystals with direct gaps over 1.2 eV, it missed the refractive index measured below the gap by 3% on average."}, "notes": ["In a magnet one shift for all transitions is crude, and those within an ion's own shell, which colour many such crystals, are missing. Local fields, which are strong in a molecule or a molecular ion, would lower the index most along its bonds, and can halve the birefringence, though they hardly changed a carbonate's.", "The onsets share the error of HSE06's gap. In our tests on nine magnetic oxides of copper, HSE06's gap was always wider than the measured one, by 1.4 eV on average.", "Coordinates of k are in the reciprocal axes of the conventional cell.", "The remaining notes are on the crystal's structure and ground state.", "Without a U, the gap in r²SCAN+rVV10 of a compound with moments on an open d shell can be several times too narrow.", "r²SCAN+rVV10 can choose the wrong magnetic order, or give one to a crystal that really has none."], "caution": "The crystal's structure or ground state is in some doubt; see the notes after the results.", "values": {"refractive_index_at_long_wavelengths": 1.8, "electronic_permittivity": 3.23, "refractive_index_at_589_nm": 1.84, "refractive_index_at_589_nm_by_polarisation": {"at 40° from b": 1.53, "at 28° from a": 1.88, "at 22° from c": 2.08}, "birefringence_at_long_wavelengths": 0.494, "birefringence_at_589_nm": 0.555, "abbe_number": 22, "onset_of_direct_absorption_at_1_per_μm_eV": 3.71, "onset_above_band_gap_eV": 0.75, "onset_of_direct_absorption_at_10_per_μm_eV": 4.53, "direct_absorption_at_589_nm_per_μm": 0, "efficiency_of_an_ideal_solar_cell_0.5_μm_thick_by_direct_absorption_percent": 0.5}, "structure": {"cell": {"a": 7.076, "b": 8.328, "c": 9.736, "alpha": 81.77, "beta": 82.57, "gamma": 88.56}, "sites": [["Cu", "1a", 0, 0, 0], ["C", "2i", 0.001, 0.3635, 0.708], ["C", "2i", 0.0833, 0.6542, 0.4044], ["C", "2i", 0.121, 0.0679, 0.2965], ["C", "2i", 0.178, 0.2661, 0.7429], ["C", "2i", 0.2661, 0.586, 0.4411], ["C", "2i", 0.2779, 0.0204, 0.3616], ["C", "2i", 0.291, 0.7724, 0.8463], ["C", "2i", 0.3013, 0.9273, 0.1613], ["C", "2i", 0.3462, 0.8477, 0.0404], ["C", "2i", 0.4609, 0.7034, 0.8778], ["O", "2i", 0.1987, 0.2382, 0.8705], ["O", "2i", 0.2838, 0.2185, 0.6434], ["O", "2i", 0.3071, 0.6272, 0.5599], ["O", "2i", 0.3735, 0.5031, 0.3695], ["N", "2i", 0.1367, 0.0098, 0.171], ["N", "2i", 0.2205, 0.8623, 0.9481], ["N", "2i", 0.3908, 0.9313, 0.2744], ["N", "2i", 0.4932, 0.7528, 0.0009], ["H", "2i", 0.0104, 0.7333, 0.4736], ["H", "2i", 0.0008, 0.139, 0.3329], ["H", "2i", 0.2191, 0.76, 0.7579], ["H", "2i", 0.3174, 0.0459, 0.4596], ["H", "2i", 0.4334, 0.5768, 0.5815], ["H", "2i", 0.3852, 0.2628, 0.9487], ["H", "2i", 0.4405, 0.3729, 0.1775], ["H", "2i", 0.5205, 0.8756, 0.2959], ["Br", "2i", 0.0877, 0.4989, 0.1608]], "relaxed_in": "r²SCAN+rVV10", "starting_structure": "a measured one from the Crystallography Open Database"}, "ground_state": {"method": "r²SCAN+rVV10", "program": "dft", "energy_above_hull_meV_per_atom": 239, "magnetic_order": "ferromagnetic", "kind_of_order_is_decided_in_this_method": false}, "notes_on_the_results": {"notes": ["Every transition is moved up by 1.41 eV, which makes the least direct gap 3.02 eV, as in HSE06. The band gap in HSE06 is 2.96 eV, and without a phonon or the flip of a spin nothing is absorbed between the two.", "The transition across r²SCAN+rVV10's least direct gap, at the zone-boundary point k = (0, 0, 0.5), is forbidden or nearly so: its Kane energy 2|p|²/m is under 0.01 eV. The first transition at that point whose mean Kane energy is 1 eV or more lies 1.55 eV higher.", "Direct absorption that is under 1 per μm, but can still matter in a thick piece, begins at the least direct gap of 3.02 eV.", "Some polarisation reaches 1 per μm at 3.64 eV, and each has done so by 3.76 eV. But they don't all reach it at once until 4.61 eV.", "Up to 10 eV, the mean ε₂, smoothed by 0.1 eV, has 6 peaks, of which the lowest in energy and the most prominent are 4.9 at 4.9 eV, 2.7 at 6.6 eV, 2.5 at 7.2 eV and 2.1 at 7.8 eV.", "Sunlight (AM1.5G) offers 2.1 mA/cm² above the band gap of 2.96 eV, of which a film 500 nm thick on a mirror, with no reflection at its front, absorbs 0.2 by direct transitions. With only the radiative loss of a perfect absorber with that gap, a film's efficiency would be 0.5%.", "The remaining notes are on the crystal's structure and ground state.", "Its volume ends 6% smaller than in the measured structure from which it began. The calculation leaves out thermal and zero-point expansion.", "The magnetic order is undecided, since the lowest states are too close to rank with confidence. The spins lie 7.1 Å or more apart and hardly couple, so they would be paramagnetic at all but the lowest temperatures."]}, "run_times": {"this_property": ["HSE06 single point with band energies (55 atoms, 18 k-points, bands at 7 k-points, spin-polarised): 61 s on 32 vCPUs (AMD EPYC).", "r²SCAN+rVV10 single point with independent-particle optics (55 atoms, 96 k-points, 48-point k-mesh for the optics, 244 bands, k·p interpolation between the k-points, spin-polarised): 2.5 min on 16 vCPUs (AMD EPYC).", "r²SCAN+rVV10 single point with independent-particle optics (55 atoms, 96 k-points, 1 k-point for the optics, 72 empty bands, spin-polarised): 3.0 min on 16 vCPUs (AMD EPYC).", "Together these used 2.0 vCPU-hours."]}}